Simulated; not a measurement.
{"formula": "InGa7N8", "space_group": "Cm", "property": "band gap's change with temperature", "method": {"name": "the non-adiabatic theory of Allen, Heine and Cardona, with r²SCAN's electrons and harmonic phonons from displaced atoms in a supercell, and a learned potential's thermal expansion", "program": "VASP 6.6.1, with our DFT code for the Born charges, the electronic permittivity and the expansion's effect on the gap; UPET 0.3.1 for the learned potentials; phonopy 4.13.0 to test the phonons; and our own scripts for the force constants, the longest polar waves, Fröhlich's estimate and the expansion", "known_error": "In our tests on tetrahedral group IV, III–V and II–VI semiconductors, 12 slopes near 300 K were typically 12% off measurement, mostly too gentle, and 15 zero-point shifts 40% off (most against the values in Miglio et al., arXiv:2011.12765), mostly too large in size, but other crystals may err far more: in LiH the method missed nearly all of the gap's measured fall from 0 to 300 K."}, "notes": ["Each shift, and each change of the cell, is from the static crystal, whose atoms are at rest. A band edge's shift is positive upward in energy. The edges' wave vectors are the ground state's, and a real or warm crystal may order its valleys otherwise. Excitons, spin–orbit coupling and the phonons' anharmonicity are left out.", "The thermal expansion is by the quasi-harmonic approximation to first order, in the learned potential PET-OMAD, on a structure that the potential relaxed and DFT didn't. Its strains are put on the cell that is given, and DFT gives their effect on the gap.", "Such potentials' expansions are typically 10 to 20% off measurement, and sometimes far more, and they often err on which axis expands more.", "The phonons were calculated in one supercell, of 64 atoms and with one wave vector for its electrons, and interpolated to a mesh of 12×12×12, with a correction for longer polar waves.", "A broadening of the levels by 20 meV leaves the polar phonons' part of the slope unsure by about 20%, and usually too steep.", "The interpolation has the atoms' dipoles but not their quadrupoles, which overstates the piezoelectric coupling to sound, and can steepen the gap's fall by a few hundredths of a meV/K.", "Fröhlich's binding, αħω, is what the field of the polar phonons alone would give a carrier at its band edge, and is only for comparison. Its mass is the square of the mean of √m over directions and over the edge's bands, a polar phonon's energy from the edge.", "The gap at 300 K is the ground state's gap plus the shift, so it has that gap's error.", "The remaining notes are on the crystal's structure and ground state.", "The gap in r²SCAN is typically 20 to 30% too narrow, by our tests."], "values": {"slope_at_300_K_meV_per_K": -0.34, "zero_point_shift_meV": -218, "shift_at_300_K_meV": -273, "change_from_0_to_300_K_meV": -55, "band_gap_at_300_K_in_r²SCAN_eV": 1.6, "by_vibrations_at_a_fixed_lattice": {"slope_at_300_K_meV_per_K": -0.26, "zero_point_shift_meV": -174, "shift_at_300_K_meV": -218}, "by_thermal_expansion": {"slope_at_300_K_meV_per_K": -0.08, "zero_point_shift_meV": -44, "shift_at_300_K_meV": -55}, "valence_edge_at_a_fixed_lattice": {"slope_at_300_K_meV_per_K": 0.13, "zero_point_shift_meV": 100, "shift_at_300_K_meV": 123}, "conduction_edge_at_a_fixed_lattice": {"slope_at_300_K_meV_per_K": -0.13, "zero_point_shift_meV": -74, "shift_at_300_K_meV": -96}, "frohlich_coupling": {"hole": 1.2, "electron": 0.4}, "frohlich_binding_meV": {"hole": 103, "electron": 35}, "frohlich_mass_m_e": {"hole": 1.4, "electron": 0.17}, "mean_electronic_permittivity": 5.7, "mean_static_permittivity": 10.3, "mean_polar_phonon_meV": 88, "mean_phonon_meV": 51, "rms_displacement_along_one_axis_pm": {"N": {"0 K": 4.9, "300 K": 6.3}, "Ga": {"0 K": 3.5, "300 K": 5.9}, "In": {"0 K": 3.2, "300 K": 6.2}}, "volume_change_in_a_learned_potential_percent": {"0 K": 0.74, "300 K": 0.91}, "axes_change_at_300_K_in_a_learned_potential_percent": {"a": 0.3, "b": 0.3, "c": 0.32}}, "structure": {"cell": {"a": 10.509, "b": 6.455, "c": 7.669, "beta": 133.15}, "sites": [["In", "2a", 0, 0, 0], ["Ga", "2a", 0.0865, 0, 0.6668], ["Ga", "2a", 0.501, 0, 0.0054], ["Ga", "2a", 0.578, 0, 0.6665], ["Ga", "4b", 0.2498, 0.2524, 0.5026], ["Ga", "4b", 0.3363, 0.2496, 0.1729], ["N", "2a", 0.2018, 0, 0.0009], ["N", "2a", 0.2747, 0, 0.6686], ["N", "2a", 0.69, 0, 0.0039], ["N", "2a", 0.7544, 0, 0.6489], ["N", "4b", 0.0246, 0.2636, 0.1807], ["N", "4b", 0.4376, 0.2522, 0.5038]], "relaxed_in": "r²SCAN", "starting_structure": "an ordered model of a disordered alloy, made by putting other elements into a structure from the Materials Project or the Crystallography Open Database and relaxing it with the learned potential PET-OMat"}, "ground_state": {"method": "r²SCAN", "program": "our DFT code", "energy_above_hull_meV_per_atom": 30, "band_gap_eV": 1.87, "magnetic_order": "none"}, "notes_on_the_results": {"notes": ["A second learned potential, PET-MAD, gives its own expansion, likewise of a structure that it relaxed, which moves the gap by −43 meV at 0 K and −53 meV at 300 K, with a slope of −0.076 meV/K.", "Halving that mesh moves the shifts at 0 and 300 K by 18 and 14 meV, and the slope by 0.03 meV/K.", "In VASP's runs for the vibrations, the gap between the wave vectors of the ground state's edges is 1.86 eV before any shift."]}, "run_times": {"this_property": ["Our DFT code, r²SCAN single point, 2 runs (16 atoms): 15 s (96 k-points) and 31 s (192 k-points) on 4 vCPUs (AMD EPYC).", "Our DFT code, r²SCAN single point, 6 runs (16 atoms, 192 k-points): 8 to 10 s each on 16 vCPUs (AMD EPYC), summing to 54 s.", "Our DFT code, r²SCAN DFPT permittivity and Born charges with their ground state (16 atoms, 96 k-points, 336-point k-mesh for the density and further k-points of its own for the field's response): 64 s on 16 vCPUs (AMD EPYC).", "The learned potential PET-OMAD, relaxation, and quasi-harmonic phonons in supercells (16-atom unit cell): 64 s on 16 vCPUs (Intel Xeon).", "Our DFT code, r²SCAN single point with band energies, 7 runs (16 atoms, 45 k-points, bands at 59 k-points): 20 to 25 s each on 4 vCPUs (AMD EPYC), summing to 2.7 min.", "The learned potential PET-MAD, relaxation, and quasi-harmonic phonons in supercells (16-atom unit cell): 2.0 min on 16 vCPUs (AMD EPYC)."]}}